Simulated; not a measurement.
{"formula": "SmCr2B6", "space_group": "Immm", "property": "electron–phonon coupling and superconductivity", "method": {"name": "An attempt at harmonic phonons and their coupling to the electrons by linear response in r²SCAN, without spin–orbit coupling, and then at the isotropic Eliashberg equations, with an assumed μ* of 0.13, the conventional value (arXiv:cond-mat/9604124), which we take at the phonons' root mean square energy", "program": "our DFT code", "known_error": "In our tests on 39 superconductors it gave 0.3 to 5.5 times the measured transition temperature, and typically 1.3 times, on 20 its λ was typically 1.5 times the value inferred from experiment, and a few metals that hardly superconduct, or don't, got transitions of up to 12 K, but no crystal in those tests has 4f moments."}, "notes": ["The 4f moments of Sm, which would break the pairs and could remove any transition, are left out.", "The remaining notes are on the crystal's structure and ground state.", "Sm is calculated as trivalent, with its 4f electrons held in the core, so their moment and levels are left out. Its PAW file is pslibrary's, regenerated with an added f projector that was set by agreement with VASP.", "r²SCAN puts the magnetic metals Cr, Fe and Co too low in energy beside many of their compounds, so one that has been made can seem unstable, most of all where that element is among its competing phases.", "r²SCAN can give a metal moments that are too large, or that the real one lacks, and can choose the wrong order."], "caution": "Some of these results are doubtful; see the notes after them.", "values": {"electron_phonon_coupling_lambda": null, "superconducting_temperature_without_4f_moments_K": null}, "structure": {"cell": {"a": 3.101, "b": 6.564, "c": 8.288}, "sites": [["Sm", "2a", 0, 0, 0], ["Cr", "4j", 0.5, 0, 0.3454], ["B", "4h", 0, 0.14, 0.5], ["B", "8l", 0, 0.2357, 0.3029]], "relaxed_in": "r²SCAN", "starting_structure": "a calculated one from the Materials Project"}, "ground_state": {"method": "r²SCAN", "program": "our DFT code", "energy_above_hull_meV_per_atom": 13, "magnetic_order_without_4f_moments": "antiferromagnetic"}, "notes_on_the_results": {"notes": ["No value is given. The ground state has moments, which a run in PBEsol didn't keep, and this calculation is of the crystal without them.", "The run's numbers follow all the same. They may be far off.", "Our DFT code relaxed the crystal again in r²SCAN, where its volume is 1.3% smaller. Linear response gave its harmonic phonons and their coupling to the electrons, on a mesh that stands for a supercell 13 Å wide. The electrons' smearing of 0.4 eV, with which the phonons were calculated, can hide a weak charge-density wave. For the sums over the Fermi surface, the phonons and their coupling were interpolated onto a much denser mesh.", "Coupling: λ = 0.39, with 0.46 states per eV per atom at r²SCAN's Fermi level. The density of states is averaged over much less than 0.1 eV, and a mean over that range differs from it. The phonons that couple have a logarithmic mean of 41.9 meV and a root mean square of 53.7 meV, so λ⟨ω²⟩ = 1134 meV². That product goes inversely as the mass of the atoms that move, so it weighs light atoms most, and compares the strength of scattering only between crystals of like masses. The highest phonon is 109.6 meV.", "Phonons under 40.1 meV give half of λ. By wavevector, the 45% of the zone that couples most strongly gives half. The three lowest of the 27 branches give 11%. By the atoms that move, Sm gives 0.04, Cr gives 0.17 and B gives 0.18.", "Transition: the isotropic Eliashberg equations give 0.64 K with an assumed repulsion of μ* = 0.13 at the phonons' root mean square energy, 1.6 K with 0.10 and 0.19 K with 0.16. McMillan's formula gives 0.77 K, and Allen and Dynes's 0.78 K.", "The anisotropic equations, which let the gap vary over the Fermi surface as it can in a clean crystal, and follow the density of states away from the Fermi level, give 1.0 K. At a quarter of that temperature, the middle 90% of the states at the Fermi level have gaps of 0.09 to 0.20 meV, a spread of 80% of their mean.", "The coupling makes the electrons 1 + λ = 1.39 times as heavy, and with that their heat capacity over the temperature is γ = 13.62 mJ/(mol K²) per formula unit. The bands alone give a plasma energy of E = 4.3 eV and a Fermi speed of v = 0.37 × 10⁶ m/s, in the mean over directions. Without defects, the London penetration depth is then ħc√(1 + λ)/E = 55 nm. Mitrović's fit gives a superconducting gap of Δ = 0.0975 meV for the isotropic transition, and so a coherence length of ħv/(πΔ(1 + λ)) = 577 nm.", "With an eighth of the points on the mesh for the Fermi surface, λ comes out within 1%, and the transition within 0.1 K. The full mesh's density of states is within 3% of the converged one. The phonons' own mesh wasn't refined.", "Sm can be divalent in a compound, or of mixed valence as in the Kondo insulator SmB₆, and the real crystal may then be a poor metal or none."]}, "run_times": {"this_property": ["Our DFT code, r²SCAN single point, 2 runs (9 atoms): 10 s (135 k-points) and 20 s (1,152 k-points) on 4 vCPUs (Intel Xeon).", "Our DFT code, r²SCAN relaxation (9 atoms, 432 k-points, 6 steps): 5 s on 16 vCPUs (AMD EPYC).", "Our DFT code, r²SCAN DFPT electron–phonon coupling with its ground state, Boltzmann resistivity and Eliashberg equations (9 atoms, 648 k-points, 24-point q-mesh, 8,232-point fine k- and q-mesh): 17 min on 60 vCPUs (Intel Xeon).", "Together these used 17 vCPU-hours."]}}